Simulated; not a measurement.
{"formula": "Bi7Nb3O18", "space_group": "P1", "property": "point defect", "of": {"defect": "Pb on Bi's site", "site": ["Bi", "1a", 0.9094, 0.7052, 0.4107]}, "method": {"name": "DD-RSH-CAM supercell at one k-point, with the atoms held where r²SCAN left them after a search in PBEsol, and corrected for its size", "program": "VASP 6.6.1, with our DFT code for the band gap and the permittivities, and pydefect 0.10.1 for the correction", "known_error": "Four deep acceptors' levels were 0.4 to 1.2 eV deeper than measured."}, "notes": ["Spin–orbit coupling is left out, and could move a level in the 6p shell of Pb by half an eV or more, though hardly one in its 6s shell.", "Only the nearest neighbours are listed, so longer bonds may be left out."], "caution": "Some of these results are doubtful; see the notes after them.", "structure": {"cell": {"a": 6.668, "b": 7.623, "c": 16.656, "alpha": 103.24, "beta": 94.14, "gamma": 89.88}, "sites": [["Bi", "1a", 0, 0, 0], ["Bi", "1a", 0.0015, 0.4763, 0.9748], ["Bi", "1a", 0.1232, 0.5371, 0.6171], ["Bi", "1a", 0.1406, 0.034, 0.585], ["Bi", "1a", 0.2925, 0.9032, 0.7952], ["Bi", "1a", 0.3558, 0.3866, 0.7932], ["Bi", "1a", 0.4653, 0.7543, 0.0148], ["Bi", "1a", 0.4717, 0.2506, 0.0156], ["Bi", "1a", 0.6207, 0.8027, 0.6151], ["Bi", "1a", 0.6341, 0.2884, 0.5858], ["Bi", "1a", 0.6558, 0.0942, 0.1995], ["Bi", "1a", 0.7116, 0.5876, 0.1878], ["Bi", "1a", 0.9094, 0.7052, 0.4107], ["Bi", "1a", 0.9807, 0.2176, 0.4032], ["Nb", "1a", 0.1827, 0.8373, 0.1869], ["Nb", "1a", 0.1871, 0.3336, 0.1899], ["Nb", "1a", 0.4289, 0.4612, 0.4153], ["Nb", "1a", 0.4283, 0.9552, 0.409], ["Nb", "1a", 0.828, 0.6408, 0.7931], ["Nb", "1a", 0.832, 0.1337, 0.7889], ["O", "1a", 0.1171, 0.5028, 0.4337], ["O", "1a", 0.1224, 0.9274, 0.4429], ["O", "1a", 0.1278, 0.5774, 0.7581], ["O", "1a", 0.1327, 0.1736, 0.7752], ["O", "1a", 0.1322, 0.5953, 0.1989], ["O", "1a", 0.1592, 0.312, 0.0578], ["O", "1a", 0.1628, 0.7367, 0.0595], ["O", "1a", 0.2405, 0.0745, 0.1568], ["O", "1a", 0.2865, 0.8257, 0.6622], ["O", "1a", 0.3016, 0.9282, 0.2965], ["O", "1a", 0.3054, 0.9779, 0.9635], ["O", "1a", 0.3088, 0.3613, 0.2959], ["O", "1a", 0.3125, 0.4678, 0.9316], ["O", "1a", 0.3326, 0.3179, 0.644], ["O", "1a", 0.3511, 0.217, 0.4355], ["O", "1a", 0.4593, 0.9723, 0.5348], ["O", "1a", 0.4656, 0.6941, 0.39], ["O", "1a", 0.4696, 0.562, 0.5333], ["O", "1a", 0.4891, 0.3628, 0.1545], ["O", "1a", 0.4911, 0.7858, 0.1557], ["O", "1a", 0.5519, 0.0939, 0.8005], ["O", "1a", 0.5569, 0.6995, 0.7945], ["O", "1a", 0.6403, 0.0342, 0.0708], ["O", "1a", 0.6926, 1.0045, 0.3986], ["O", "1a", 0.6964, 0.3936, 0.3994], ["O", "1a", 0.7347, 0.5231, 0.0625], ["O", "1a", 0.7759, 0.1363, 0.6702], ["O", "1a", 0.7879, 0.5348, 0.6638], ["O", "1a", 0.8018, 0.4079, 0.8187], ["O", "1a", 0.8816, 0.7772, 0.5374], ["O", "1a", 0.8963, 0.8797, 0.7609], ["O", "1a", 0.9068, 0.1592, 0.9102], ["O", "1a", 0.9094, 0.8968, 0.1963], ["O", "1a", 0.9101, 0.2941, 0.2004], ["O", "1a", 0.9254, 0.7499, 0.9043], ["O", "1a", 0.9693, 0.2602, 0.5312]], "relaxed_in": "r²SCAN", "starting_structure": "a guess, made by putting other elements into another crystal's structure, and relaxing or resizing it with learned potentials"}, "values": {"host_band_gap_eV": 3.84, "stable_charges": null, "transition_levels": [{"charges": "+1/-1", "above_valence_band_eV": null, "below_conduction_band_eV": null}]}, "ground_state": {"method": "r²SCAN", "program": "our DFT code", "energy_above_hull_meV_per_atom": 1, "magnetic_order": "none"}, "notes_on_the_results": {"notes": ["Charges from +1 to −1 were calculated, in a supercell of 112 atoms whose images lie 10.1 Å apart. There, at one mean-value k-point, away from Γ, VASP relaxed nine defect structures with PBEsol, and then, with r²SCAN, the best at each charge that the defect held. A relaxation stops, often at its first step in the second functional, once it is predicted to gain under 4 meV more in the first or 8 meV in the second, and that gain is counted. One that runs out of steps may have up to 50 meV left. The size correction (after Kumagai and Oba) uses a static permittivity of 44 to 188 by axis. Of three sites it is on the one that is lowest at a charge of −1, by 0.19 and 0.20 eV in PBEsol. Its other charges were started only there, and on another site its levels may differ. Of the 14 sites that Bi has, only three were calculated.", "VASP then ran DD-RSH-CAM on two of the defect's structures and on the perfect cell, with the atoms held. Those are the states that were stable in r²SCAN or might become so, and the hybrid hasn't tested any other charge. The valence-band top is the perfect cell's highest level, moved by r²SCAN's step from its k-point to the true top, and the gap of 3.8 eV is DD-RSH-CAM's by our DFT code. These values leave out spin–orbit coupling, which hardly changes the ground state's gap. DD-RSH-CAM's share of exact exchange falls from 100% at short range to 17% at long range, which is the inverse of the crystal's electronic permittivity, and is half way between at 0.4 Å. Where a band edge is made of d levels whose shell isn't full, DD-RSH-CAM's gap can be far too wide: by 1 to 3 eV in the monoxides from MnO to NiO (Liu et al., 2020, J. Phys.: Condens. Matter 32, 015502). In our tests it is 0.7 eV too wide in TiO₂, whose shell is empty, and in LiCoO₂, whose cobalt has no moment, it is 6.5 eV where HSE06 gives 4.2.", "The study in r²SCAN has these doubts. At a charge of +1, but for the move of the valence-band top to HSE06's, holes are bound hardly more deeply than in the perfect crystal, if at all, and may lie on the host. So that charge isn't counted. Whether a charge more positive than 0 is stable isn't known, since that turns on an energy that this method can't give. The hybrid ran only on its structures, so a level beside a charge of +1 isn't settled here either.", "As the Fermi level rises through the gap, the defect's charge seems to go from +1 to −1. (+1/−1) isn't settled: at a charge of 0, the search for a trapped hole found only one that has at most a quarter of its orbital on any one atom, and whose depth this method can't give. Such a carrier can still be a small polaron that one atom shares with its neighbours. By r²SCAN or r²SCAN+rVV10, with the self-interaction taken out, most that we examined had over two thirds of their orbital on seven atoms. Whatever that state's energy, the charges +1 and −1 cross 1.19 eV above the valence-band top and 2.65 eV below the conduction-band bottom, so the acceptor level is at least that deep. The charge of +1 may not be stable at all, since the state at a charge of 0 may lie lower.", "Counting from the valence-band top, the study from r²SCAN's energies, in HSE06's gap of 3.3 eV, has (+1/−1) unsettled at 0.93 eV. Not all of that study's levels are settled.", "At a charge of −1, it has 5 O at 2.28 to 2.76 Å, where Bi had 5 O at 2.08 to 2.74 Å. At a charge of +1, it has 5 O at 2.32 to 2.80 Å, where Bi had 5 O at 2.08 to 2.74 Å.", "At a charge of +1, DD-RSH-CAM leaves a force of 0.8 eV/Å, net of any in the perfect cell, on an atom, so that state might gain up to some tenths of an eV by relaxing.", "The remaining notes are on the crystal's structure and ground state.", "Without spin–orbit coupling, a wide gap in r²SCAN of an oxide of Bi is typically within about 10% of the measured edge of absorption."]}, "run_times": {"this_property": ["Our DFT code, r²SCAN DFPT permittivity and Born charges with their ground state (56 atoms, 24 k-points, further k-points of its own for the field's response): 3.7 min on 16 vCPUs (AMD EPYC).", "Our DFT code, RPA@r²SCAN dielectric matrix at one q-point with its ground state (56 atoms, 2 k-points, 3,428 empty bands, 100 eV screening cutoff): 7.5 min on 16 vCPUs (AMD EPYC).", "Our DFT code, DD-RSH-CAM single point (56 atoms, 12 k-points): 19 min on 32 vCPUs (AMD EPYC).", "Our DFT code, DD-RSH-CAM's screened stand-in single point with band energies (56 atoms, 12 k-points, bands at 2 k-points): 13 min on 32 vCPUs (AMD EPYC).", "Our DFT code, r²SCAN single point (56 atoms, 12 k-points): 19 s on 16 vCPUs (AMD EPYC).", "Our DFT code, HSE06 single point with band energies (56 atoms, 12 k-points, bands at 2 k-points): 11 min on 32 vCPUs (AMD EPYC).", "Our DFT code, r²SCAN single point with band energies (56 atoms, 32 k-points, bands at 4 k-points): 67 s on 16 vCPUs (Intel Xeon).", "Our DFT code, r²SCAN DFPT Γ-point phonons, permittivity and Born charges with their ground state (56 atoms, 24 k-points, further k-points of its own for the field's response): 92 min on 16 vCPUs (AMD EPYC).", "pydefect, finite-size charge corrections, 18 runs: 2 to 5 s each on 4 vCPUs, summing to 52 s.", "Its runs, timed or not, include those on the perfect crystal, and the semilocal search for the defect's structures."]}}